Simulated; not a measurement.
{"material": "amorphous SiO₂/largely crystalline HfO₂ with an oxide layer of 50% Ga and 50% Lu", "family": "dipole layers between amorphous silica and largely crystalline hafnia", "design": {"dopant": "Ga", "codopant": "Lu", "share": 50}, "added_cations_1e14_per_cm2": {"Ga": 3.63, "Lu": 3.63}, "method": "Learned potentials made this structure. NEP89 quenched the two films, and PET-MAD relaxed them, and then, with every mass set to 25 u, melted the middle of the stack at 5000 K, held it at 3200 K for 4.5 ps, cooled it to 1400 K in 9 ps and then to 100 K, and relaxed it. r²SCAN at 500 eV (PAW, Γ point, dipole correction) then relaxed it for up to 12 steps, towards 0.12 eV/Å. Atoms tagged 0 stayed where the potentials put them, and those tagged 2 moved as one body. The undoped stacks' and crystalline oxides' values were calculated beforehand in the DFT code, with the same PAW files. A threshold shift is the vacuum step of a blank, which is the same stack with a layer of HfO₂, less this stack's.", "check_against_measurements": "This method missed its check: for six elements, differences between mean shifts were 0.32 V off, where 0.25 was allowed and predicting no change gives 0.44. That supports a large change's direction, and not its size. The other quantities are unchecked. No measured shift was compared for Ga. No measured shift was compared for Lu.", "limits": "There is no silicon channel, gate metal or fixed charge, and the layer was put at the interface by hand. The potentials have no explicit long-range electrostatics. PET-MAD's energies favour large dipoles more than r²SCAN's do, so it probably exaggerates differences between layers. The slab's free faces can set its gap. The melt's height is fixed by an assumed volume for each oxide, which the added thickness mostly repeats.", "note": "This is one small glass. Its step scatters from glass to glass by 0.6 to 1.2 V, depending on the layer, so only the mean of many is a prediction. A state's shares are as the DFT code divides it among the atoms, and another division would give other shares.", "zero_of_the_shifts": "The blank only adds HfO₂ to HfO₂, which should shift nothing, yet its vacuum step lies 0.26 ± 0.05 V from that of the stack with no layer, for an unknown cause. So the zero of these shifts is unsure by about that much, and those from the blank were mostly more negative than the measured ones.", "threshold_shift_of_all_cells_V": {"mean": 0.022, "standard_error": 0.071, "cells": 127, "mean_from_the_stack_with_no_layer": 0.288}, "r2SCAN": {"vacuum_step_hafnia_less_silica_eV": -1.464, "slab_gap_eV": 4.068, "highest_filled_state_shares": {"O": 0.93, "Si": 0.04, "Hf": 0.0, "Lu": 0.03, "Ga": 0.0}, "lowest_empty_state_shares": {"O": 0.52, "Si": 0.01, "Hf": 0.33, "Lu": 0.02, "Ga": 0.12}, "threshold_shift_V": -0.39, "largest_force_left_eV_per_angstrom": 0.039, "dopants": {"Ga": {"effective_coordination_number": 4.3, "oxygen_bond_angstrom": 1.902, "share_of_its_oxygens_on_Si": 0.07, "share_of_its_oxygens_on_Hf": 0.86}, "Lu": {"effective_coordination_number": 5.64, "oxygen_bond_angstrom": 2.24, "share_of_its_oxygens_on_Si": 0.4, "share_of_its_oxygens_on_Hf": 0.7}}, "Si_O_Si_bridges": 42, "oxygens_on_one_Si": 12, "O_O_bonds": 0}, "structure_from_the_learned_potentials": {"cell_angstrom": [10.5, 10.5, 29.0], "elements": "O O O O O O O O O O Si O O Si O Si O Si Si Si O O Si O Si Si O O O O O O O O O Si Si Si Si O O O O Si Si Si Si O O O O O O Si O Si Si Si O Si Si O O O Si O O O O O O O Hf O O Hf O O O Hf Hf O Hf O Hf Hf Hf Hf O Hf O O Hf O O O Hf Hf Hf O O O O O O O O O O O O Hf Hf O Hf Hf O O O Hf O O Hf O O O O O Hf O O O O O O Hf O O Hf O O O O Hf O O O Lu Ga Ga O Ga O O Lu O O Lu O O Ga O Lu O", "tags": "00000010100110011001011100111000000101111111001101010010101110101011111111121122221111221121212211222221111222121122121111112121212212212211222211111111111111111111", "positions_angstrom": [[5.554, 1.892, 6.3], [6.562, 4.452, 5.792], [10.26, 9.547, 7.738], [0.335, 1.472, 8.856], [4.855, 10.169, 7.665], [3.696, 0.195, 5.324], [7.126, 6.844, 12.668], [0.95, 10.071, 5.411], [1.258, 8.541, 12.151], [6.982, 8.707, 7.766], [5.445, 3.518, 6.594], [6.34, 9.682, 12.587], [4.729, 1.056, 11.5], [2.313, 3.588, 6.228], [0.058, 5.784, 8.003], [3.556, 7.25, 9.863], [3.414, 2.455, 14.16], [0.138, 5.9, 6.389], [1.889, 1.726, 8.46], [0.271, 7.201, 11.91], [4.656, 7.613, 8.57], [2.246, 6.394, 9.336], [2.844, 6.247, 12.668], [8.164, 3.74, 9.431], [2.177, 0.62, 5.784], [10.296, 10.442, 9.066], [8.637, 4.866, 11.721], [3.236, 8.756, 10.388], [9.527, 2.386, 11.235], [8.821, 9.131, 5.707], [3.919, 3.954, 6.136], [5.776, 3.847, 8.184], [0.394, 7.495, 6.039], [2.238, 0.575, 7.392], [6.264, 9.827, 5.524], [6.013, 0.067, 11.316], [7.304, 8.705, 6.152], [3.255, 1.508, 11.139], [0.666, 5.885, 9.472], [1.322, 5.987, 12.156], [9.038, 0.002, 10.044], [6.456, 5.472, 10.356], [9.86, 7.543, 13.169], [2.303, 3.24, 13.216], [7.601, 5.665, 6.234], [6.919, 4.729, 8.988], [8.743, 0.971, 11.352], [10.347, 7.028, 10.364], [7.612, 5.646, 7.857], [2.775, 2.936, 11.697], [9.173, 5.46, 5.788], [9.169, 0.275, 12.76], [2.057, 3.175, 7.776], [10.387, 9.056, 6.195], [0.961, 9.666, 9.847], [5.102, 0.3, 6.18], [7.099, 5.443, 11.918], [5.566, 8.991, 8.53], [3.82, 6.504, 11.365], [1.965, 9.488, 11.04], [9.278, 3.857, 10.612], [7.103, 7.134, 5.697], [6.237, 4.341, 12.782], [1.957, 2.213, 5.362], [10.048, 5.881, 16.291], [1.336, 4.87, 5.878], [5.861, 9.605, 9.996], [0.823, 6.303, 15.393], [0.818, 2.919, 13.602], [0.235, 4.455, 10.136], [3.024, 1.568, 9.566], [7.166, 1.207, 11.163], [0.971, 8.443, 14.524], [2.811, 7.306, 13.904], [4.867, 6.908, 20.094], [1.368, 7.167, 22.144], [5.666, 3.068, 15.759], [8.36, 1.161, 19.913], [8.368, 5.801, 23.619], [10.118, 4.502, 23.248], [4.871, 1.918, 22.147], [4.871, 5.798, 23.616], [8.396, 3.118, 17.683], [9.838, 9.619, 18.144], [8.555, 9.984, 16.624], [6.449, 0.597, 19.434], [6.616, 9.75, 23.246], [6.621, 4.505, 23.246], [8.766, 1.387, 16.17], [4.912, 3.326, 17.577], [6.617, 8.278, 21.854], [1.755, 8.43, 16.392], [1.368, 1.916, 22.148], [4.745, 4.624, 19.127], [1.367, 8.607, 23.669], [8.366, 0.548, 23.623], [1.146, 8.184, 18.29], [10.307, 0.654, 19.497], [10.116, 9.752, 23.247], [3.119, 3.027, 21.862], [10.119, 3.028, 21.86], [8.365, 8.607, 23.666], [4.872, 3.358, 23.673], [10.067, 4.293, 16.787], [1.046, 7.122, 20.042], [4.692, 8.035, 16.621], [8.647, 6.349, 15.705], [4.865, 0.548, 23.618], [10.118, 8.277, 21.856], [3.118, 8.279, 21.856], [4.982, 5.718, 15.174], [8.368, 7.166, 22.141], [1.546, 3.196, 17.573], [8.427, 6.751, 20.049], [4.867, 7.166, 22.142], [3.12, 4.502, 23.249], [1.632, 9.886, 19.208], [1.369, 5.797, 23.617], [10.271, 6.659, 17.787], [6.715, 5.7, 19.435], [10.2, 2.245, 18.29], [2.278, 0.374, 11.769], [10.13, 5.603, 19.607], [6.87, 4.702, 17.509], [8.369, 3.359, 23.673], [4.893, 1.699, 20.083], [10.116, 5.749, 21.661], [6.789, 10.09, 17.676], [8.368, 1.915, 22.148], [4.658, 9.764, 19.186], [1.368, 3.356, 23.676], [3.111, 0.5, 21.662], [4.367, 0.452, 16.022], [3.118, 5.751, 21.662], [10.114, 0.5, 21.663], [3.171, 0.681, 19.565], [4.868, 8.606, 23.67], [6.616, 0.5, 21.662], [4.986, 3.996, 14.233], [1.441, 1.745, 20.08], [1.365, 0.547, 23.621], [6.62, 5.75, 21.659], [6.621, 3.029, 21.859], [3.117, 9.753, 23.247], [3.062, 4.34, 16.766], [1.65, 10.34, 14.354], [8.574, 4.261, 19.346], [10.382, 1.19, 14.459], [4.73, 7.987, 18.562], [2.84, 0.964, 15.265], [6.591, 2.212, 18.198], [5.523, 9.636, 16.24], [3.254, 2.13, 18.109], [9.741, 9.42, 15.091], [6.64, 6.609, 16.193], [7.086, 8.89, 15.442], [6.492, 7.231, 18.214], [3.088, 6.5, 16.036], [3.073, 4.758, 13.411], [1.514, 4.617, 19.199], [3.183, 5.596, 19.648], [2.975, 7.006, 18.308], [7.929, 8.649, 13.415], [1.4, 1.792, 16.122]]}, "structure_after_r2SCAN": {"cell_angstrom": [10.5, 10.5, 29.0], "elements": "O O O O O O O O O O Si O O Si O Si O Si Si Si O O Si O Si Si O O O O O O O O O Si Si Si Si O O O O Si Si Si Si O O O O O O Si O Si Si Si O Si Si O O O Si O O O O O O O Hf O O Hf O O O Hf Hf O Hf O Hf Hf Hf Hf O Hf O O Hf O O O Hf Hf Hf O O O O O O O O O O O O Hf Hf O Hf Hf O O O Hf O O Hf O O O O O Hf O O O O O O Hf O O Hf O O O O Hf O O O Lu Ga Ga O Ga O O Lu O O Lu O O Ga O Lu O", "tags": "00000010100110011001011100111000000101111111001101010010101110101011111111121122221111221121212211222221111222121122121111112121212212212211222211111111111111111111", "positions_angstrom": [[5.554, 1.892, 6.3], [6.562, 4.452, 5.792], [10.26, 9.547, 7.738], [0.335, 1.472, 8.856], [4.855, 10.169, 7.665], [3.696, 0.195, 5.324], [7.183, 6.813, 12.669], [0.95, 10.071, 5.411], [1.32, 8.472, 12.137], [6.982, 8.707, 7.766], [5.445, 3.518, 6.594], [6.379, 9.642, 12.579], [4.742, 1.017, 11.5], [2.313, 3.588, 6.228], [0.058, 5.784, 8.003], [3.576, 7.22, 9.831], [3.526, 2.355, 14.076], [0.138, 5.9, 6.389], [1.889, 1.726, 8.46], [0.352, 7.115, 11.898], [4.656, 7.613, 8.57], [2.277, 6.352, 9.304], [2.96, 6.172, 12.612], [8.166, 3.729, 9.421], [2.177, 0.62, 5.784], [10.296, 10.442, 9.066], [8.709, 4.887, 11.674], [3.228, 8.72, 10.355], [9.539, 2.38, 11.233], [8.821, 9.131, 5.707], [3.919, 3.954, 6.136], [5.776, 3.847, 8.184], [0.394, 7.495, 6.039], [2.238, 0.575, 7.392], [6.264, 9.827, 5.524], [6.036, 0.044, 11.322], [7.304, 8.705, 6.152], [3.28, 1.474, 11.107], [0.705, 5.844, 9.452], [1.429, 5.922, 12.124], [9.013, 0.018, 10.009], [6.49, 5.492, 10.348], [9.946, 7.428, 13.158], [2.401, 3.192, 13.191], [7.601, 5.665, 6.234], [6.919, 4.729, 8.988], [8.76, 0.964, 11.336], [10.407, 6.98, 10.36], [7.612, 5.646, 7.857], [2.815, 2.911, 11.654], [9.173, 5.46, 5.788], [9.234, 0.22, 12.707], [2.057, 3.175, 7.776], [10.387, 9.056, 6.195], [0.924, 9.645, 9.875], [5.102, 0.3, 6.18], [7.165, 5.428, 11.887], [5.566, 8.991, 8.53], [3.897, 6.453, 11.297], [1.973, 9.457, 11.025], [9.307, 3.842, 10.577], [7.103, 7.134, 5.697], [6.348, 4.274, 12.714], [1.957, 2.213, 5.362], [10.254, 5.722, 16.196], [1.336, 4.87, 5.878], [5.882, 9.602, 9.991], [1.031, 6.15, 15.309], [0.924, 2.87, 13.6], [0.275, 4.405, 10.097], [3.048, 1.541, 9.537], [7.178, 1.204, 11.21], [1.134, 8.332, 14.468], [2.981, 7.235, 13.835], [5.092, 6.732, 19.978], [1.59, 6.949, 22.03], [5.877, 2.901, 15.63], [8.572, 0.977, 19.813], [8.589, 5.583, 23.506], [10.34, 4.284, 23.135], [5.092, 1.7, 22.033], [5.092, 5.58, 23.502], [8.602, 2.976, 17.56], [10.025, 9.453, 18.043], [8.741, 9.847, 16.542], [6.662, 0.444, 19.32], [6.838, 9.533, 23.132], [6.842, 4.287, 23.133], [8.945, 1.258, 16.095], [5.125, 3.177, 17.455], [6.838, 8.06, 21.74], [1.946, 8.292, 16.312], [1.589, 1.698, 22.035], [4.964, 4.452, 19.02], [1.588, 8.389, 23.556], [8.588, 0.331, 23.51], [1.343, 8.022, 18.194], [10.518, 0.482, 19.386], [10.338, 9.534, 23.133], [3.341, 2.81, 21.749], [10.34, 2.81, 21.747], [8.587, 8.39, 23.552], [5.093, 3.14, 23.56], [10.266, 4.139, 16.699], [1.263, 6.936, 19.935], [4.894, 7.883, 16.513], [8.852, 6.187, 15.619], [5.086, 0.331, 23.505], [10.34, 8.06, 21.743], [3.34, 8.061, 21.743], [5.15, 5.546, 15.126], [8.589, 6.948, 22.028], [1.774, 3.003, 17.516], [8.652, 6.584, 19.937], [5.089, 6.949, 22.029], [3.341, 4.284, 23.135], [1.834, 9.724, 19.092], [1.59, 5.579, 23.504], [10.476, 6.5, 17.688], [6.948, 5.536, 19.308], [10.397, 2.087, 18.204], [2.29, 0.351, 11.734], [10.341, 5.42, 19.491], [7.073, 4.552, 17.382], [8.59, 3.141, 23.56], [5.104, 1.511, 19.981], [10.337, 5.531, 21.548], [6.964, 9.967, 17.554], [8.59, 1.698, 22.035], [4.86, 9.584, 19.07], [1.589, 3.138, 23.563], [3.332, 0.282, 21.549], [4.546, 0.309, 15.893], [3.34, 5.533, 21.549], [10.335, 0.282, 21.55], [3.388, 0.495, 19.455], [5.089, 8.388, 23.556], [6.837, 0.282, 21.549], [5.125, 3.847, 14.156], [1.664, 1.571, 19.957], [1.587, 0.33, 23.507], [6.841, 5.532, 21.546], [6.842, 2.811, 21.746], [3.338, 9.536, 23.134], [3.254, 4.169, 16.672], [1.808, 10.216, 14.27], [8.77, 4.102, 19.24], [10.528, 1.091, 14.411], [4.946, 7.814, 18.448], [3.014, 0.825, 15.155], [6.798, 2.072, 18.111], [5.696, 9.494, 16.132], [3.489, 1.955, 18.004], [9.914, 9.335, 15.006], [6.84, 6.466, 16.061], [7.276, 8.755, 15.355], [6.715, 7.076, 18.097], [3.269, 6.344, 15.937], [3.199, 4.693, 13.377], [1.736, 4.445, 19.108], [3.403, 5.421, 19.529], [3.183, 6.839, 18.202], [8.05, 8.633, 13.317], [1.58, 1.627, 16.047]]}, "run_times": ["melt and quench of 2 cells with the learned potential PET-MAD, 64 runs (164 atoms): 2,019 to 6,539 s each on 4 vCPUs (AMD EPYC, Intel Xeon).", "r²SCAN relaxation, 128 runs (164 atoms): 152 to 1,283 s each on 16 vCPUs (AMD EPYC, Intel Xeon).", "HSE06 single point, 3 runs (164 atoms): 629 to 732 s each on 16 vCPUs (AMD EPYC)."]}